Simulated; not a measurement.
{"formula": "HgGaAlSe4", "space_group": "I-4", "property": "orbital make-up of the electronic states", "method": {"name": "r²SCAN+rVV10, with Löwdin's projections of the states", "program": "our DFT code", "known_error": "In our tests on 61 crystals, our DFT code and VASP agreed within 0.05 eV on a centre and 1 point on a share nine times in ten, but another choice of orbitals often changes a share by 10 to 60% of itself, and typically moves a centre by 0.1 eV, or by 0.3 for an early metal's d and 0.7 for a metal's p."}, "notes": ["Our DFT code projects the states on free atoms' orbitals, made orthogonal by Löwdin's method, and our own script averages over energy, so counts and shares are approximate.", "A shell's centre is the mean energy of the middle 80% of its filled states, over all its element's atoms, and its marks are the means around their 10% and 90% points. Its count includes its share of the bonds, so a formally empty shell has one too.", "Energies are from the valence-band top, and states are counted down to −17 eV. A shell may have gaps between its marks, so its centre is a mean and needn't be a level. Weight in a distant band can pull a mark far out, and the centre too.", "The shares of the highest filled and the lowest empty state are means over any states that are degenerate with them. Those within 0.3 eV can differ, since a flatter band nearby can outweigh that state.", "These states are calculated without spin–orbit coupling, which would split Hg 5d and Se 4p.", "The remaining notes are on the crystal's structure and ground state.", "The gap in r²SCAN+rVV10 is typically 20 to 30% too narrow, by our tests.", "With spin–orbit coupling a gap in r²SCAN+rVV10 is usually too narrow, so it needn't be nearer the real one than the gap without."], "caution": "Some of these results are doubtful; see the notes after them.", "values": {"filled_shells": {"Hg 5d": {"electrons_per_atom": 10.0, "centre_eV": -6.19, "lower_mark_eV": -6.5, "upper_mark_eV": -4.8}, "Ga 4s": {"electrons_per_atom": 1.0, "centre_eV": -6.93, "lower_mark_eV": -13.2, "upper_mark_eV": -4.2}, "Ga 4p": {"electrons_per_atom": 1.7, "centre_eV": null, "lower_mark_eV": null, "upper_mark_eV": -1.4}, "Al 3p": {"electrons_per_atom": 1.7, "centre_eV": null, "lower_mark_eV": null, "upper_mark_eV": -1.3}, "Se 4p": {"electrons_per_atom": 4.6, "centre_eV": -2.13, "lower_mark_eV": -5.4, "upper_mark_eV": -0.4}}, "shares_within_0.3_eV_of_the_valence_band_top_percent": {"Se 4p": 90, "Hg 5d": 3, "Al 3p": 2, "Ga 4p": 1, "the rest": 4}, "shares_within_0.3_eV_of_the_conduction_band_bottom_percent": {"Se 4p": 30, "Ga 4s": 5, "Al 3p": 1, "the rest": 64}, "shares_of_the_highest_filled_state_percent": {"Se 4p": 92, "Hg 5d": 3, "Al 3p": 1, "the rest": 4}, "shares_of_the_lowest_empty_state_percent": {"Se 4p": 26, "Ga 4s": 5, "the rest": 68}}, "structure": {"cell": {"a": 5.752, "c": 10.81}, "sites": [["Hg", "2a", 0, 0, 0], ["Ga", "2c", 0, 0.5, 0.25], ["Al", "2b", 0, 0, 0.5], ["Se", "8g", 0.2229, 0.2371, 0.6386]], "relaxed_in": "r²SCAN+rVV10", "starting_structure": "a calculated one from the Open Quantum Materials Database"}, "ground_state": {"method": "r²SCAN+rVV10", "program": "our DFT code", "energy_above_hull_meV_per_atom": 3, "magnetic_order": "none"}, "notes_on_the_results": {"notes": ["Part of Ga 4p lies far down, among the s bands, which pull its lower mark down to −12.6 eV, and can pull its centre too, which comes out at −5.32 eV, so neither is given as a value.", "Part of Al 3p lies far down, among the s bands, which pull its lower mark down to −12.7 eV, and can pull its centre too, which comes out at −5.60 eV, so neither is given as a value.", "The rest of the states lies in shells that aren't named, such as most elements' outer s, or in no orbital, as between the atoms. At the conduction-band bottom it is so large that the named shells are a poor description. Most metals' empty p shells aren't projected on, so their neighbours' counts and shares take in part of that weight."]}, "run_times": {"this_property": ["Our DFT code, r²SCAN+rVV10 single point with density of states (7 atoms, 5×5×5 k-mesh, 11×11×11 k-mesh for the density of states): 23 s on 16 vCPUs (Intel Xeon)."]}}